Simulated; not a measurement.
{"formula": "AgAlSe2", "space_group": "P-4m2", "property": "Bader charges", "method": {"name": "r²SCAN+rVV10, with Bader's analysis of the density", "program": "our DFT code", "known_error": "In our tests on over 100 crystals, our DFT code's and VASP's mean charges of an element differed by 0.01 e in the median, and by about 0.3 e at most, in perchlorates, where our DFT code's match a calculation with all the electrons."}, "notes": ["A Bader charge is not an oxidation state: in a salt it's usually smaller, and in an alloy it also counts how the atoms share the space.", "Our own script averages the atoms' charges, and gives any maximum of the density on a bond between two like atoms of a non-metal or metalloid to those atoms.", "The remaining notes are on the crystal's structure and ground state.", "r²SCAN+rVV10 puts Cu's and Ag's filled d levels too high, so such a compound's gap is typically 0.6 to 1.1 eV too narrow, and can close."], "values": {"mean_charges_e": {"Ag": 0.34, "Al": 2.22, "Se": -1.28}, "mean_basin_volumes_Å3": {"Ag": 23.1, "Al": 6.4, "Se": 33.7}}, "structure": {"cell": {"a": 3.921, "c": 6.309}, "sites": [["Ag", "1a", 0, 0, 0], ["Al", "1c", 0.5, 0.5, 0.5], ["Se", "2g", 0, 0.5, 0.2788]], "relaxed_in": "r²SCAN+rVV10", "starting_structure": "a calculated one from the Alexandria database"}, "ground_state": {"method": "r²SCAN+rVV10", "program": "our DFT code", "energy_above_hull_meV_per_atom": 36, "magnetic_order": "none"}, "notes_on_the_results": {"notes": ["The remaining notes are on the crystal's structure and ground state.", "The crystal lies 36 meV per atom above another structure of this formula, a measured one (COD 1509160) in space group I-42d."]}, "run_times": {"this_property": ["Our DFT code, r²SCAN+rVV10 single point with Bader charges (4 atoms, 384 k-points): 8 s on 4 vCPUs (AMD EPYC)."]}}